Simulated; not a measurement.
{"material": "HfO2 with Sr on 6.25% of the cation sites and compensating vacancies on 3.12% of the O sites, as a (001) film at -2% biaxial strain", "wanted": "its permittivity, stiffness and piezoelectric constants", "series": ["HfO2 with n Sr on cation sites and n anion vacancies, in a cell of 32 formula units, as a (001) film at -2% strain: the number n changes", "Fluorite oxides with 2 Sr on cation sites and 2 anion vacancies, in a cell of 32 formula units, as a (001) film at -2% strain: the host changes", "HfO2 with 2 Sr on cation sites and 2 anion vacancies, in a cell of 32 formula units, as a (001) film: the strain changes", "HfO2 with 2 X on cation sites and 2 anion vacancies, in a cell of 32 formula units, as a (001) film at -2% strain: the element X changes"], "method": "Plane-wave PAW DFT in our DFT code, at 0 K, in a neutral periodic cell of 32 formula units, Hf30Sr2O62, with a smooth cutoff centred at 570 eV (510 in HSE06). Structures were searched with the learned potential PET-MAD, and relaxed on the forces of r²SCAN+rVV10. The cations are in one fixed quasi-random arrangement. Vacancies and guest anions are on the lowest sites that a search of each stress-free phase found. The search for the tetragonal phase leans against forms in which Hf and Zr lose their eighth bond, so such a form can lie lower. The film is a bulk cell with no surfaces, whose plane is held at this strain from the same composition's stress-free polar phase (positive is tensile). It can stretch and shear out of that plane. The other phases are clamped to that plane, each in the lowest of the orientations that fit it best. One that wasn't found may last in an orientation that fits less well. Values in r²SCAN, PBEsol and LDA are each relaxed again in that functional, on its own lattice. Gaps are between the last filled and the first empty level on four k-points that include Γ, after a search for lower electronic states, and HSE06's are on the r²SCAN+rVV10 structures. Optical permittivities and Born charges are by perturbation theory, on k-points that our DFT code refines. The ions' harmonic response, the stiffness and the Berry phases are by finite differences on the k-point (¼, ¼, ¼).", "definitions": "Permittivities are relative and at fixed strain, stiffnesses are at fixed field, and piezoelectric constants are the proper ones. All are those of one domain, with no part from moving walls, hopping defects or a change of phase. Axes 1, 2 and 3 are x, y and z, which lie along or near each cell's a, b and c. In the polar phase a is the long axis, and c points along the polarisation as counted from the fluorite structure. The tetragonal phase has a cell like the fluorite's, and its fourfold axis is that of its largest shift, which is usually a. d33f is along the normal of the film, with the plane across it clamped. A mean is a third of the trace. Stiffnesses are the slopes of the stress in the strained state, and C13 is that of σ3. The effective polar frequency is that at which one vibration with all the Born charges' strength would give the ions' part of the permittivity. The shifts are means along axis 3, for a field or a strain along it, and linearity is tested only there. Coordinations are Hoppe's effective ones.", "known_errors": ["Mean errors of r²SCAN+rVV10 against measurements at room temperature, with marks that were set beforehand: monoclinic and polar fluorites' static permittivity, 17% on 4 values (mark 25%); bulk yttria-stabilised zirconia's static permittivity, 21% on 4 values (mark 20%) and 44% on 1 change with doping, which misses; doped tetragonal and cubic films' static permittivity, 41% on 6 values (mark 25%), which misses; yttria-stabilised zirconia's optical permittivity, 9% on 1 value (mark 10%).", "For HfO2 and its alloys alone, the sizes were off by these amounts: static permittivity −31 to +145% (8 values).", "For ZrO2 and its alloys alone, the sizes were off by these amounts: static permittivity −11 to +27% (6 values); optical permittivity +9% (1 value).", "Laboratories differ by up to about half on these permittivities. Stiffnesses, piezoelectric constants, strained films and uncompensated vacancies weren't checked against measurements.", "Against denser k-meshes, in one or two doped cells, the semilocal permittivities, stiffnesses and e33 moved by 0.2% at most, and the shears' e by under 2%, but the one k-point splits tetragonal HfO2's two equal principal values by up to 6%.", "In 16 polar cells VASP, along our DFT code's patterns of shifts, differed on average by 2.9% in the ions' part of ε33, 3.7% in e33 and 0.6% in C33.", "In 3 doped hafnias, the standard deviation between two or three quasi-random arrangements was 0 to 2% in the monoclinic phase's mean static permittivity, 1 to 5% in the polar one's, 18 to 39% in the tetragonal one's and 7 to 43% in e33.", "In 5 doped zirconias, the standard deviation between two or three quasi-random arrangements was 0 to 1% in the monoclinic phase's mean static permittivity, 1 to 10% in the polar one's, 2 to 7% in the tetragonal one's and 3 to 32% in e33."], "phases": {"polar orthorhombic (Pca2₁)": {"mean_static_permittivity": {"r²SCAN+rVV10": 19.9, "r²SCAN": 20.3, "PBEsol": 21.1, "LDA": 20.2}, "static_permittivity_normal_to_the_film": {"r²SCAN+rVV10": 22.0, "r²SCAN": 22.3, "PBEsol": 22.8, "LDA": 21.9}, "static_permittivity_11_22_33": {"r²SCAN+rVV10": [18.0, 19.7, 22.0], "r²SCAN": [18.5, 20.2, 22.3], "PBEsol": [19.1, 21.3, 22.8], "LDA": [18.2, 20.5, 21.9]}, "mean_optical_permittivity": {"r²SCAN+rVV10": 4.65, "r²SCAN": 4.62, "PBEsol": 5.04, "LDA": 5.07}, "e33_C_per_m2": {"r²SCAN+rVV10": -0.97, "r²SCAN": -0.76, "PBEsol": -0.87, "LDA": -1.12}, "e31_C_per_m2": {"r²SCAN+rVV10": -0.78, "r²SCAN": -0.85, "PBEsol": -0.72, "LDA": -0.6}, "e32_C_per_m2": {"r²SCAN+rVV10": -1.76, "r²SCAN": -1.67, "PBEsol": -1.65, "LDA": -1.71}, "e15_C_per_m2": {"r²SCAN+rVV10": -0.06, "r²SCAN": -0.1, "PBEsol": -0.04, "LDA": 0.02}, "e24_C_per_m2": {"r²SCAN+rVV10": 0.55, "r²SCAN": 0.56, "PBEsol": 0.59, "LDA": 0.61}, "d33f_pm_per_V": {"r²SCAN+rVV10": -2.53, "r²SCAN": -1.96, "PBEsol": -2.35, "LDA": -2.89}, "C11_C22_C33_GPa": {"r²SCAN+rVV10": [420, 351, 389], "r²SCAN": [410, 358, 393], "PBEsol": [399, 340, 376], "LDA": [424, 351, 390]}, "C23_C13_C12_GPa": {"r²SCAN+rVV10": [134, 137, 178], "r²SCAN": [136, 132, 174], "PBEsol": [132, 135, 173], "LDA": [138, 149, 188]}, "C44_C55_C66_GPa": {"r²SCAN+rVV10": [96, 93, 127], "r²SCAN": [95, 89, 124], "PBEsol": [89, 86, 119], "LDA": [94, 93, 126]}, "gap_eV": {"r²SCAN+rVV10": 4.16, "r²SCAN": 4.21, "PBEsol": 3.65, "LDA": 3.6, "HSE06": 5.27}, "lattice_constants_A": {"r²SCAN+rVV10": [5.153, 4.921, 5.163], "r²SCAN": [5.168, 4.935, 5.177], "PBEsol": [5.149, 4.922, 5.163], "LDA": [5.102, 4.881, 5.12]}, "what_explains_them_in_r²SCAN+rVV10": {"volume_per_cation_site_A3": 32.73, "density_g_per_cm3": 10.341, "by_element": {"Sr": {"coordination": 6.0, "bond_A": 2.43, "bader_charge_e": 1.59, "mean_born_charge_e": 2.67, "shift_against_O_pm_per_MV_per_cm": 0.74, "shift_against_O_pm_per_percent_of_strain": -1.92}, "Hf": {"coordination": 6.6, "bond_A": 2.11, "bader_charge_e": 2.71, "mean_born_charge_e": 5.15, "shift_against_O_pm_per_MV_per_cm": 0.73, "shift_against_O_pm_per_percent_of_strain": -0.79}, "O": {"coordination": 3.3, "bond_A": 2.112, "bader_charge_e": -1.36, "mean_born_charge_e": -2.58}}, "mean_stress_in_the_plane_GPa": -9.1, "anions'_mean_polar_shift_A": 0.295, "vacancies'_and_guest_anions'_sites": [{"what": "anion vacancy", "bonded_sites": ["Hf", "Hf", "Sr"], "nearest_dopant_A": 2.0, "nearest_vacancy_A": 6.8}, {"what": "anion vacancy", "bonded_sites": ["Hf", "Hf", "Sr"], "nearest_dopant_A": 2.0, "nearest_vacancy_A": 6.8}], "effective_polar_frequency_per_cm": 317, "ions'_part_of_the_permittivity_33": {"linear": 17.3, "between fields of ±1 MV/cm": 17.3}, "with_the_ions_clamped": {"e33_C_per_m2": 0.56, "C33_GPa": 442}, "ions'_part_of_e33_C_per_m2": {"linear": -1.53, "between strains of ±0.5%": -1.53}}}, "tetragonal (P4₂/nmc)": {"not_found": "It distorted past our own limits for counting it as that phase. It ended 0.42 Å rms from the pure tetragonal phase, with 8 atoms over 0.7 Å from its sites, and 27% of the way to the antipolar phase."}, "monoclinic (P2₁/c)": {"orientation": "It has its long axis (when stress-free) along the film's normal and its twofold axis in the film's plane.", "mean_static_permittivity": {"r²SCAN+rVV10": 17.3, "r²SCAN": 17.5, "PBEsol": 18.2, "LDA": 17.6}, "static_permittivity_normal_to_the_film": {"r²SCAN+rVV10": 15.3, "r²SCAN": 15.5, "PBEsol": 15.8, "LDA": 15.1}, "static_permittivity's_principal_values": {"r²SCAN+rVV10": [14.8, 17.5, 19.6], "r²SCAN": [15.0, 18.0, 19.6], "PBEsol": [15.4, 18.5, 20.6], "LDA": [14.7, 17.6, 20.5]}, "mean_optical_permittivity": {"r²SCAN+rVV10": 4.52, "r²SCAN": 4.48, "PBEsol": 4.89, "LDA": 4.92}, "gap_eV": {"r²SCAN+rVV10": 4.1, "r²SCAN": 4.1, "PBEsol": 3.57, "LDA": 3.52, "HSE06": 5.21}, "lattice_constants_A": {"r²SCAN+rVV10": [5.153, 4.921, 5.374], "r²SCAN": [5.168, 4.935, 5.404], "PBEsol": [5.149, 4.922, 5.384], "LDA": [5.102, 4.881, 5.329]}, "what_explains_them_in_r²SCAN+rVV10": {"angles_deg": [97.0, 90.0, 90.0], "volume_per_cation_site_A3": 33.81, "density_g_per_cm3": 10.01, "by_element": {"Sr": {"coordination": 5.7, "bond_A": 2.393, "bader_charge_e": 1.59, "mean_born_charge_e": 2.65, "shift_against_O_pm_per_MV_per_cm": 0.68}, "Hf": {"coordination": 6.4, "bond_A": 2.102, "bader_charge_e": 2.7, "mean_born_charge_e": 5.09, "shift_against_O_pm_per_MV_per_cm": 0.44}, "O": {"coordination": 3.3, "bond_A": 2.107, "bader_charge_e": -1.36, "mean_born_charge_e": -2.55}}, "mean_stress_in_the_plane_GPa": -8.8, "vacancies'_and_guest_anions'_sites": [{"what": "anion vacancy", "bonded_sites": ["Hf", "Hf", "Sr"], "nearest_dopant_A": 2.0, "nearest_vacancy_A": 2.8}, {"what": "anion vacancy", "bonded_sites": ["Hf", "Hf", "Sr"], "nearest_dopant_A": 2.0, "nearest_vacancy_A": 2.8}], "effective_polar_frequency_per_cm": 341, "ions'_part_of_the_permittivity_33": {"linear": 10.9, "between fields of ±1 MV/cm": 10.9}}}}, "changes": {"from": "HfO2 with Sr on 6.25% of the cation sites and compensating vacancies on 3.12% of the O sites, as a (001) film at 0% biaxial strain", "the polar phase's static permittivity normal to the film": {"r²SCAN+rVV10": -0.5, "r²SCAN": -0.9, "PBEsol": -0.7, "LDA": -0.2, "methods_agree_on_the_sign": "too close to tell"}, "the polar phase's e33, in C/m²": {"r²SCAN+rVV10": 0.42, "r²SCAN": 0.5, "PBEsol": 0.43, "LDA": 0.35, "methods_agree_on_the_sign": "yes"}, "the polar phase's d33 with its plane clamped, in pm/V": {"r²SCAN+rVV10": 1.32, "r²SCAN": 1.51, "PBEsol": 1.4, "LDA": 1.17, "methods_agree_on_the_sign": "yes"}, "the monoclinic phase's static permittivity normal to the film, with its long axis (when stress-free) along the film's normal and its twofold axis in the film's plane": {"r²SCAN+rVV10": -0.2, "r²SCAN": -0.5, "PBEsol": -0.6, "LDA": -0.1, "methods_agree_on_the_sign": "too close to tell"}}, "r²SCAN+rVV10_structure_of_the_polar_phase": {"cell_A": [[10.305, 0.0, 0.0], [0.0, 9.842, 0.0], [-0.008, 0.005, 10.326]], "fractional_positions": {"Sr": "0.0000 0.0205 0.9957; 0.7474 0.5197 0.7498", "Hf": "0.9808 0.9870 0.5050; 0.0184 0.7540 0.7527; 0.0191 0.7565 0.2502; 0.9850 0.4802 0.9964; 0.9810 0.4885 0.5011; 0.0118 0.2605 0.7426; 0.0118 0.2660 0.2686; 0.7664 0.9798 0.7445; 0.7684 0.9915 0.2535; 0.7439 0.7678 0.0185; 0.7327 0.7604 0.4926; 0.7680 0.4890 0.2516; 0.7321 0.2552 0.0032; 0.7310 0.2570 0.5030; 0.4831 0.9857 0.9969; 0.4798 0.9902 0.4975; 0.4984 0.7652 0.7399; 0.5152 0.7584 0.2477; 0.4924 0.4895 0.0035; 0.4852 0.4845 0.5015; 0.5215 0.2541 0.7501; 0.5176 0.2568 0.2510; 0.2575 0.9879 0.7531; 0.2644 0.9861 0.2521; 0.2322 0.7548 0.0005; 0.2289 0.7564 0.4988; 0.2698 0.4877 0.7459; 0.2683 0.4886 0.2464; 0.2532 0.2642 0.9887; 0.2350 0.2566 0.4973", "O": "0.8585 0.8367 0.8691; 0.8759 0.8366 0.6241; 0.8728 0.8509 0.3772; 0.8777 0.8444 0.1355; 0.9520 0.5818 0.8246; 0.8146 0.5848 0.5304; 0.9408 0.5782 0.3057; 0.8112 0.5790 0.0515; 0.8876 0.3183 0.8897; 0.8788 0.3496 0.6231; 0.8678 0.3494 0.3795; 0.8837 0.3488 0.1327; 0.9373 0.0737 0.7660; 0.8047 0.0737 0.5515; 0.9398 0.0846 0.3120; 0.8041 0.0910 0.0825; 0.6163 0.8627 0.8743; 0.6233 0.8920 0.6253; 0.6156 0.8942 0.3751; 0.6285 0.9014 0.1272; 0.5750 0.6522 0.5815; 0.6863 0.6655 0.3069; 0.5705 0.6613 0.0677; 0.6152 0.3797 0.8839; 0.6210 0.3841 0.6196; 0.6210 0.3974 0.3748; 0.6335 0.3933 0.1290; 0.6799 0.1415 0.8277; 0.5646 0.1520 0.5732; 0.6814 0.1606 0.3216; 0.5531 0.1589 0.0698; 0.3656 0.8529 0.8734; 0.3724 0.8549 0.6218; 0.3681 0.8478 0.3741; 0.3837 0.8526 0.1214; 0.4639 0.5859 0.8190; 0.3236 0.5907 0.5714; 0.4350 0.5843 0.3154; 0.3177 0.5813 0.0660; 0.3756 0.3573 0.8695; 0.3802 0.3475 0.6234; 0.3694 0.3518 0.3730; 0.3853 0.3521 0.1239; 0.4254 0.0886 0.8225; 0.3108 0.0869 0.5713; 0.4316 0.0870 0.3207; 0.2962 0.0830 0.0661; 0.1237 0.8810 0.8704; 0.1269 0.8957 0.6242; 0.1188 0.8954 0.3784; 0.1388 0.8810 0.1332; 0.1989 0.6582 0.8143; 0.0678 0.6560 0.5712; 0.1874 0.6566 0.3226; 0.0732 0.6437 0.0758; 0.1304 0.3962 0.8743; 0.1341 0.3933 0.6260; 0.1219 0.4002 0.3756; 0.1287 0.3536 0.1193; 0.1696 0.1514 0.8359; 0.0621 0.1669 0.5510; 0.1835 0.1604 0.3124"}}, "run_times": ["one phase's search with PET-MAD, and its r²SCAN+rVV10 relaxations in our DFT code, 3 runs (94 atoms): 1,306 to 1,834 s each on 4 vCPUs (AMD EPYC).", "one phase's search with PET-MAD, and its r²SCAN+rVV10 relaxations in our DFT code, 3 runs (94 atoms): 2,087 to 3,249 s each on 8 vCPUs (AMD EPYC).", "one phase's r²SCAN+rVV10 relaxations in our DFT code as a clamped film, with starts and steps from PET-MAD, 3 runs (94 atoms): 321 to 941 s each on 8 vCPUs (AMD EPYC, Intel Xeon).", "r²SCAN+rVV10 relaxations and responses to fields and strains, for 2 phases, in our DFT code (94 atoms): 2,138 s on 16 vCPUs (AMD EPYC).", "the phases relaxed again in r²SCAN, in our DFT code, with steps from PET-MAD (94 atoms): 220 s on 8 vCPUs (Intel Xeon).", "r²SCAN relaxations and responses to fields and strains, for 2 phases, in our DFT code (94 atoms): 1,588 s on 16 vCPUs (Intel Xeon).", "the phases relaxed again in PBEsol, in our DFT code, with steps from PET-MAD (94 atoms): 226 s on 8 vCPUs (Intel Xeon).", "PBEsol relaxations and responses to fields and strains, for 2 phases, in our DFT code (94 atoms): 1,546 s on 16 vCPUs (AMD EPYC).", "the phases relaxed again in LDA, in our DFT code, with steps from PET-MAD (94 atoms): 191 s on 8 vCPUs (Intel Xeon).", "LDA relaxations and responses to fields and strains, for 2 phases, in our DFT code (94 atoms): 2,667 s on 16 vCPUs (Intel Xeon).", "HSE06 single points in our DFT code, with a search for lower electronic states (94 atoms): 23 s on one H100."]}